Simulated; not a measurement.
{"formula": "YPd6Au5", "space_group": "Cmmm", "property": "orbital make-up of the electronic states", "method": {"name": "r²SCAN, with Löwdin's projections of the states", "program": "our DFT code", "known_error": "In our tests on 61 crystals, our DFT code and VASP agreed within 0.05 eV on a centre and 1 point on a share nine times in ten, but another choice of orbitals often changes a share by 10 to 60% of itself, and typically moves a centre by 0.1 eV, or by 0.3 for an early metal's d and 0.7 for a metal's p."}, "notes": ["Our DFT code projects the states on free atoms' orbitals, made orthogonal by Löwdin's method, and our own script averages over energy, so counts and shares are approximate.", "A shell's centre is the mean energy of the middle 80% of its filled states, over all its element's atoms, and its marks are the means around their 10% and 90% points. Its count includes its share of the bonds, so a formally empty shell has one too.", "Energies are from the Fermi level, and states are counted down to −12 eV, or −17 for Y 4d. A shell may have gaps between its marks, so its centre is a mean and needn't be a level. Weight in a distant band can pull a mark far out, and the centre too.", "Densities of states are of both spins, and are converged to about 5%, except beside narrow peaks and in dips. Those at the Fermi level are averaged over about 0.1 eV, so beside a steep edge they take in its tail.", "The d shell of Y is wide enough to take in part of the neighbours' states, so its weight in the filled states and at the Fermi level can be too high.", "These states are calculated without spin–orbit coupling, which would split Au 5d."], "caution": "Some of these results are doubtful; see the notes after them.", "structure": {"cell": {"a": 4.208, "b": 12.48, "c": 7.654}, "sites": [["Y", "2a", 0, 0, 0], ["Pd", "4l", 0, 0.5, 0.2515], ["Pd", "8n", 0, 0.1686, 0.2538], ["Au", "2d", 0, 0, 0.5], ["Au", "4i", 0, 0.3307, 0], ["Au", "4j", 0, 0.3365, 0.5]], "relaxed_in": "r²SCAN", "starting_structure": "a calculated one from the Open Quantum Materials Database"}, "values": {"filled_shells": {"Y 4d": {"electrons_per_atom": 2.0, "centre_eV": -3.11, "lower_mark_eV": -5.6, "upper_mark_eV": -0.9}, "Pd 4d": {"electrons_per_atom": 9.4, "centre_eV": -2.26, "lower_mark_eV": -4.7, "upper_mark_eV": -0.8}, "Au 5d": {"electrons_per_atom": 9.7, "centre_eV": -4.07, "lower_mark_eV": -5.5, "upper_mark_eV": -1.5}}, "states_at_the_fermi_level_per_eV_per_atom": 0.25, "mean_states_per_eV_per_atom_in_ranges_from_the_fermi_level": {"−1.5 to 0 eV": 1.28, "−0.3 to 0 eV": 0.33, "0 to 0.3 eV": 0.24, "0 to 1.5 eV": 0.27}, "shares_at_the_fermi_level_percent": {"Pd 4d": 36, "Au 5d": 15, "Y 4d": 8, "the rest": 41}, "states_at_the_fermi_level_per_eV_per_atom_of_its_element": {"Y 4d": 0.25, "Pd 4d": 0.18, "Au 5d": 0.095}}, "ground_state": {"method": "r²SCAN", "program": "our DFT code", "energy_above_hull_meV_per_atom": 0, "magnetic_order": "none"}, "notes_on_the_results": {"notes": ["Within 1.5 eV of the Fermi level the density of states, per eV and atom and averaged over about 0.1 eV, is highest (2.24) at the lower end of that range. Within 1.5 eV of the Fermi level it is lowest (0.23) at +0.80 eV.", "The rest of the states lies in shells that aren't named, such as most elements' outer s, or in no orbital, as between the atoms. At the Fermi level it is so large that the named shells are a poor description. Most metals' empty p shells aren't projected on, so their neighbours' counts and shares take in part of that weight."]}, "run_times": {"this_property": ["Our DFT code, r²SCAN single point with density of states (12 atoms, 405 k-points, 2,601-point k-mesh for the density of states): 65 s on 16 vCPUs (AMD EPYC)."]}}